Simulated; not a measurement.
{"formula": "LaYO2Se", "space_group": "P2_1/m", "property": "Seebeck coefficient against doping and temperature", "of": {"carriers": "electrons"}, "method": {"name": "Boltzmann equation at a constant relaxation time, on r²SCAN's bands with spin–orbit coupling", "program": "The DFT code and BoltzTraP2 26.3.1", "known_error": "In our only tests with gaps over 1 eV in r²SCAN, on three oxides and TiCoSb, whose gaps reach 2.2 eV, it fell short of all 14 measured coefficients, typically by a third."}, "notes": ["BoltzTraP2 interpolated the bands from 307 k-points that symmetry leaves distinct, and misses further points near the edges by about 2 meV.", "Each mass is that of one parabolic band with as many electrons and the same conductivity or Seebeck coefficient.", "The values without an axis are for grains of all orientations side by side. In so low a symmetry the axes are the conductivity's principal ones, which are found anew at each doping and temperature.", "While one sign of carrier conducts, the coefficient depends on how the relaxation time changes with energy, and not on its length. The second set of values has scattering in proportion to the density of states, which in doped crystals missed measurements by more, nearly always falling short, and sometimes had the wrong sign.", "The highest power factor is sought among the dopings of 10¹⁷ to 10²¹ per cm³ that give the coefficient the carriers' own sign, and leave the Fermi level within 0.5 eV of the gap.", "Doping only moves the Fermi level in the static crystal's bands, which is crude at 10²¹ per cm³. Phonon drag and polarons are left out, and whether the crystal can be so doped or so heated isn't calculated.", "The remaining notes are on the crystal's structure and ground state.", "The gap in r²SCAN is typically 20 to 30% too narrow, by our tests."], "structure": {"cell": {"a": 6.674, "b": 4.107, "c": 7.815, "beta": 108.38}, "sites": [["La", "2e", 0.1919, 0.25, 0.4282], ["Y", "2e", 0.1709, 0.25, 0.9204], ["O", "2e", 0.9855, 0.25, 0.6299], ["O", "2e", 0.9853, 0.25, 0.1117], ["Se", "2e", 0.549, 0.25, 0.2466]], "relaxed_in": "r²SCAN", "starting_structure": "a calculated one from the Alexandria database"}, "values": {"net_doping_per_cm3": [1e+18, 1e+19, 1e+20, 1e+21], "seebeck_coefficient_microvolt_per_K": {"300 K": [-544, -348, -166, -57], "600 K": [-647, -449, -257, -106], "900 K": [-709, -511, -316, -142]}, "seebeck_coefficient_with_scattering_by_density_of_states_microvolt_per_K": {"300 K": [-484, -289, -115, -10], "600 K": [-577, -379, -188, -35], "900 K": [-633, -435, -240, -66]}, "seebeck_coefficient_by_axis_microvolt_per_K": {"best conducting": {"300 K": [-543, -346, -166, -55], "600 K": [-644, -446, -255, -98], "900 K": [-701, -503, -308, -162]}, "second": {"300 K": [-544, -347, -165, -64], "600 K": [-653, -456, -265, -122], "900 K": [-724, -526, -332, -129]}, "third": {"300 K": [-546, -350, -167, -51], "600 K": [-642, -445, -252, -94], "900 K": [-700, -502, -306, -130]}}, "conductivity_over_relaxation_time_1e18_per_ohm_m_s": {"300 K": [0.029, 0.29, 2.7, 21], "600 K": [0.025, 0.24, 2.4, 19], "900 K": [0.02, 0.2, 2.0, 16]}, "conductivity_over_relaxation_time_by_axis_1e18_per_ohm_m_s": {"best conducting": {"300 K": [0.034, 0.34, 3.2, 25], "600 K": [0.029, 0.29, 2.8, 22], "900 K": [0.023, 0.23, 2.3, 19]}, "second": {"300 K": [0.029, 0.29, 2.7, 22], "600 K": [0.025, 0.25, 2.4, 21], "900 K": [0.022, 0.22, 2.1, 18]}, "third": {"300 K": [0.023, 0.23, 2.2, 17], "600 K": [0.02, 0.2, 1.9, 14], "900 K": [0.016, 0.16, 1.5, 12]}}, "fermi_level_above_the_conduction_band_bottom_eV": {"300 K": [-0.1, -0.04, 0.04, 0.2], "600 K": [-0.26, -0.14, -0.01, 0.17], "900 K": [-0.45, -0.27, -0.09, 0.14]}, "conductivity_mass_in_electron_masses": {"300 K": [0.98, 0.99, 1.0, 1.3], "600 K": [1.1, 1.2, 1.2, 1.5], "900 K": [1.4, 1.4, 1.4, 1.7]}, "seebeck_mass_in_electron_masses": {"300 K": [1.5, 1.5, 1.5, 1.9], "600 K": [1.6, 1.6, 1.7, 1.9], "900 K": [1.8, 1.8, 1.8, 1.9]}, "highest_power_factor_over_relaxation_time_1e10_W_per_m_K2_s": {"300 K": 7.7, "600 K": 22, "900 K": 33}, "doping_at_that_power_factor_per_cm3": {"300 K": 2e+20, "600 K": 6e+20, "900 K": 8e+20}, "seebeck_coefficient_at_that_power_factor_microvolt_per_K": {"300 K": -136, "600 K": -132, "900 K": -160}, "gap_of_these_bands_eV": 2.86}, "ground_state": {"method": "r²SCAN", "program": "dft", "energy_above_hull_meV_per_atom": 16, "magnetic_order": "none"}, "notes_on_the_results": {"notes": ["The bands have a gap of 2.86 eV, against a gap of 2.88 eV without spin–orbit coupling. r²SCAN puts empty f bands too low and filled ones too high, so these results would be unreliable if the narrow f bands of La lay near a band edge, which this calculation doesn't tell.", "Within 0.3 eV of their bottom, the conduction bands have minima at a point near k = (0.5, 0.43, −0.5) (2 valleys) and at the zone-boundary point k = (0.5, 0, 0) (one valley, 0.18 eV higher). Here k is in the reciprocal axes of the conventional cell. Valleys with a barrier of under 15 meV between them count as one."]}, "run_times": {"this_property": ["r²SCAN+SOC single point with band energies, 3 runs (10 atoms, 50 k-points): from 19 s (bands at 89 k-points) to 40 s (bands at 195 k-points) on 16 vCPUs (AMD EPYC), summing to 83 s.", "BoltzTraP2, band interpolation and Boltzmann transport (10 atoms, 9 bands, 307 irreducible k-points): 6 s on 4 vCPUs (Intel Xeon).", "BoltzTraP2, band interpolation and search for valleys (10 atoms, 9 bands, 307 irreducible k-points): 3 s on 4 vCPUs (Intel Xeon).", "Together these used 23 vCPU-minutes."]}}